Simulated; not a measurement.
{"formula": "Y5Au", "space_group": "C2/m", "property": "magnetic ground state among collinear orders", "method": {"name": "r²SCAN", "program": "dft", "known_error": "On metals with no moment on V to Ni or in an f shell in our tests, it told rightly whether a magnet has a net moment or is an antiferromagnet in 4 of 7, gave moments to 7 of 18 that have no magnetic order, and made weak magnets' moments several times too large. Its competing phases and elements may have used any of our builds. Put on one zero, their energies agreed within 0.13 meV per atom in nine of ten, but about one magnetic run in fifty ended in another state."}, "notes": ["The moments are spins alone, and a site's is that within a sphere whose radius is about 0.4 of its atom's shortest bond.", "A label such as Y1 counts that element's sites, in the structure's order.", "The values with spin–orbit coupling rest on a further run, with no atom moved and the spins started along c. All the others leave it out.", "The polarisation is averaged over about 0.1 eV.", "r²SCAN can give a metal moments that are too large, or that the real one lacks, and can choose the wrong order."], "caution": "Some of these results are doubtful; see the notes after them.", "values": {"magnetic_order": "ferromagnetic", "kind_of_order_is_decided_in_this_method": false, "net_moment_μB_per_formula_unit": 1.51, "magnetisation_T": 0.097, "site_moments_μB": {"Y1": 0.47, "Y2": 0.18, "Y3": -0.04}, "spin_polarisation_at_fermi_level_percent": 26, "with_spin_orbit": {"sizes_of_spin_moments_μB": {"Y": {"from": 0.04, "to": 0.44}}, "net_spin_moment_μB_per_formula_unit": 1.44}, "without_it_on_the_same_k_points": {"sizes_of_spin_moments_μB": {"Y": {"from": 0.04, "to": 0.44}}, "net_spin_moment_μB_per_formula_unit": 1.43}, "list_of_orders": [{"order": "parallel spins", "energy_meV_per_magnetic_atom": 0}, {"order": "spins opposed in all of the Y1–Y1 pairs at 6.43 Å (0.3 μB on only 1/3 of the Y)", "energy_meV_per_magnetic_atom": 8.7}, {"order": "spins opposed in all of the Y1–Y1 pairs at 6.43 Å (0.2 μB on only 1/3 of the Y)", "energy_meV_per_magnetic_atom": 23}]}, "structure": {"cell": {"a": 12.313, "b": 3.687, "c": 8.662, "beta": 113.15}, "sites": [["Y", "2a", 0, 0, 0], ["Y", "4i", 0.3286, 0, 0.2038], ["Y", "4i", 0.3642, 0, 0.6318], ["Au", "2c", 0, 0, 0.5]], "relaxed_in": "r²SCAN", "starting_structure": "a calculated one from the Alexandria database"}, "ground_state": {"method": "r²SCAN", "program": "dft", "energy_above_hull_meV_per_atom": 96}, "notes_on_the_results": {"notes": ["By their coarse meshes of k-points, the list's energies can be several meV off.", "The magnetic order is undecided, since a rougher run with opposed spins, which are slight within the atomic spheres, ended near or below parallel spins and wasn't followed up. The values are for the lowest of the other states.", "No state is clearly lower than this one, of those found from 15 collinear starts. The list's distances and energies, per magnetic atom, are from rougher runs with fewer k-points, on the structure relaxed from parallel spins. With the two compared states relaxed and with the full k-points, the best other state lies 8.3 meV per magnetic atom higher. The list leaves out further states, from +30 up. One rougher run, whose opposed spins are slight within the atomic spheres, ended 4.0 meV per magnetic atom above parallel spins, and isn't counted among the other states. So parallel spins may lead by less or not at all. The atoms that count as magnetic here are 1/5 of the Y."]}}